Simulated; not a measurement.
{"formula": "Ba5InSi2", "space_group": "I4/mcm", "property": "electric field gradients and quadrupole couplings", "method": {"name": "r²SCAN", "program": "dft", "known_error": "In our tests on 74 crystals, none a known magnet or with a U, 83 quadrupole couplings lay typically 10% from the measured ones, but small ones can be far off, and in four salts with nearly degenerate d orbitals Fe's Mössbauer splittings were mostly 1.6 to 3 times too large."}, "notes": ["The gradients are for atoms at rest. Vzz is the tensor's principal value of largest size. A coupling is the size of eQVzz/h, for the isotope's tabulated quadrupole moment Q (Stone, IAEA, INDC(NDS)-0833, 2021). A site's number counts its element's sites in the structure's order.", "Spin–orbit coupling is left out, which can move the gradients at and beside In. In our tests it moved some heavy elements' by next to nothing, and Bi's in Bi₂Se₃ by over half.", "The gradients are those of the magnetic state, whose order, uneven filling of the orbitals or slight distortion can give a site a gradient or an asymmetry that the structure's symmetry forbids. Where it makes a site's atoms differ, the largest is given. An NQR line leaves out the hyperfine field of that order, which would split it."], "caution": "Some of these results are doubtful; see the notes after them.", "values": {"sites": {"Ba1": {"Vzz_1e21_V_per_m2": 12.1, "asymmetry": 0.0, "isotope": "137Ba", "quadrupole_coupling_size_MHz": 69.1, "highest_NQR_line_MHz": 34.5}, "Ba2": {"Vzz_1e21_V_per_m2": -5.7, "asymmetry": 0.67, "isotope": "137Ba", "quadrupole_coupling_size_MHz": 32.5, "highest_NQR_line_MHz": 17.4}, "In": {"Vzz_1e21_V_per_m2": -9.55, "asymmetry": 0.0, "Vzz_axis": "along c", "isotope": "115In", "quadrupole_coupling_size_MHz": 178, "highest_NQR_line_MHz": 29.7}, "Si": {"Vzz_1e21_V_per_m2": 2.19, "asymmetry": 0.11}}}, "structure": {"cell": {"a": 8.652, "c": 17.428}, "sites": [["Ba", "4c", 0, 0, 0], ["Ba", "16l", 0.1774, 0.6774, 0.1348], ["In", "4a", 0, 0, 0.25], ["Si", "8h", 0.3994, 0.8994, 0]], "relaxed_in": "r²SCAN", "starting_structure": "a calculated one from the Alexandria database"}, "ground_state": {"method": "r²SCAN", "program": "dft", "energy_above_hull_meV_per_atom": 4, "magnetic_order": "ferromagnetic"}, "notes_on_the_results": {"notes": ["By Löwdin's projections, In's p orbital along the axis of Vzz holds 0.90 electrons, and the two across it 0.77 each on average. These counts move charge from anions to cations, so they compare only between sites with like neighbours, and to about 0.03 electron. In our tests an imbalance of under 0.2 electron followed the gradient poorly.", "At Ba1, Ba2 and Si, a coarser mesh of k-points may change the gradient by up to a quarter, or by 0.04 × 10²¹ V/m² where it is small.", "The remaining notes are on the crystal's structure and ground state.", "DFT often gives a metal weak moments that the real one lacks, so this one's may not be real."]}, "run_times": {"this_property": ["r²SCAN single point with electric field gradients, 2 runs (16 atoms, spin-polarised): 50 s (147 k-points) and 92 s (288 k-points) on 16 vCPUs (AMD EPYC).", "r²SCAN single point (16 atoms, 128 k-points, spin-polarised): 63 s on 16 vCPUs (AMD EPYC).", "Together these used 55 vCPU-minutes."]}}